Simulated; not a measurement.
{"reaction": "ZnH(iPr) → ZnH + iPr", "what": "Loss of iPr from hydrido(isopropyl)zinc as a radical, in the gas", "ligands": {"iPr": "isopropyl"}, "about": "Each species is calculated as one uncharged molecule in vacuum, in its lowest form found, whatever its form in a real solid, liquid or vapour. Molecules are chosen to fill series, and some have never been made.", "series": ["Loss of iPr from MH(iPr) as a radical, in the gas", "Loss of X from ZnHX as a radical, in the gas", "Loss of iPr from Zn(iPr)Z as a radical, in the gas"], "method": {"program": "The DFT code, in Gaussian basis sets, with all electrons and scalar relativity (X2C).", "structures": "Shapes, conformers and spins were searched with the learned potential OrbMol-v2. The lowest few of each spin were then relaxed in PBE0-D3(BJ), which also gave the harmonic vibrations. That used x2c-TZVPPall on C and H, and the energies' basis on other atoms.", "energies": "Single points on those structures, each with a search for lower electronic states, in x2c-TZVPPall (quadruple zeta from K on) with added diffuse functions, and with no counterpoise correction. Open shells are unrestricted, and so is a singlet where that lowers it. Each species has the spin that is lowest in ωB97M-V, which is the main method. ωB97M(2) is a double hybrid.", "CCSD(T)": "On restricted Hartree–Fock orbitals, in x2c-TZVPPall, plus MP2's change on going to x2c-QZVPPall with added diffuse functions. Hf to Hg instead have cc-pwCVTZ-PP and cc-pwCVQZ-PP, with core potentials. The valence is correlated, with any shells just under it, and the rest is frozen. It isn't extrapolated to a complete basis.", "thermal_terms": "An ideal gas at 1 bar, of rigid rotors with PBE0-D3(BJ)'s unscaled harmonic vibrations. The entropy of modes under about 100 cm⁻¹ is damped by Grimme's formula. Only one conformer counts, so entropies and free energies of floppy molecules are rough. All the methods share these terms, and the spin–orbit shift.", "charges_and_bond_orders": "Intrinsic charges and spin populations come from the DFT code's own form of intrinsic atomic orbitals, and bond orders are Wiberg–Mayer indices in similar orbitals.", "spin_orbit_coupling": "Only degenerate radicals' first-order lowering is counted, from their PBE0 orbitals, or for a free atom from the DFT code's built-in PBE atom."}, "check_against_measurements": "Bonds like this one missed the check: ωB97M-V puts the first bonds of ZnEt2, CdMe2 and HgMe2 15 to 26% over their measured values, and CCSD(T) is high too. On 36 measured main-group bond enthalpies (nearly all to H, halogens or alkyls, and none of them to Ga or In), ωB97M-V is off by a mean of 10 kJ/mol (3.1%), and passes the marks that were set beforehand.", "check_of_the_search": "Of 139 random reactions that were searched again, with 2.5 times the effort and other random starts, 0 of 263 species and 2 of 32 saddles came out over 4 kJ/mol lower. The largest fall in a barrier was 41 kJ/mol (13%). The reaction enthalpies moved by a mean of 0.1 kJ/mol (0.04%). That leaves out 1 whose repeat hadn't ended.", "products_less_reactants": {"enthalpy_at_298_K_kJ_per_mol": {"ωB97M-V": 260.1, "PBE0-D3(BJ)": 244.3, "r²SCAN-D4": 235.3, "ωB97M(2)": 269.0, "CCSD(T)": 281.1}, "agreement": "The 5 values agree on its sign. They span 46 kJ/mol, or 18% of ωB97M-V's.", "its_parts_kJ_per_mol": {"ωB97M-V electronic energy": 273.4, "spin–orbit shift": 0.0, "PBE0-D3(BJ) zero-point energy": -19.1, "heating to 298 K": 5.7}, "PBE0-D3(BJ)_entropy_at_298_K_J_per_mol_K": 163, "ωB97M-V_Gibbs_energy_at_1_bar_kJ_per_mol": {"298 K": 211, "500 K": 179, "700 K": 147}, "D3(BJ)_dispersion's_part_of_PBE0's_value_kJ_per_mol": 7.0}, "the_broken_bond_in_PBE0-D3(BJ)": {"ligand": "iPr", "distances_Å": {"Zn–C": 1.952}, "bond_order": 0.49, "relaxed_force_constant_N_per_m": 210, "ligand's_intrinsic_charge_e": -0.55, "ligand's_Bader_charge_e": -0.38, "electronic_energy_to_part_the_unrelaxed_fragments_kJ_per_mol": 299, "their_relaxation_afterwards_kJ_per_mol": {"the rest": -2, "the ligand": -40}}, "ceilings_on_the_rate": {"method": "A rough ceiling, as no path was searched: the equilibrium constant, times the rate at which the two products would rejoin if every collision of hard spheres 5 Å across did so, and at most kT/h. A barrier to rejoining, a change of spin or the need to line up makes the real rate lower, perhaps by powers of ten. It's the forward rate alone, in the high-pressure limit, so a small molecule at a reactor's pressure can be far slower, and a surface far faster. The rates aren't checked against measurements, and an error of 10 kJ/mol changes one 8-fold at 300 °C. The methods share their entropies, whose error can be tenfold too, and isn't in the spread.", "200 °C": {"log10_of_the_rate_per_s": {"ωB97M-V": -10.3, "PBE0-D3(BJ)": -8.6, "r²SCAN-D4": -7.6, "ωB97M(2)": -11.3, "CCSD(T)": -12.7}, "spread_across_methods_in_powers_of_ten": 5.1, "in_ωB97M-V": {"set_by": "the products' parting", "ΔH_kJ_per_mol": 260, "log10_of_the_prefactor_of_exp(−ΔH/RT)_per_s": 18.4}}, "300 °C": {"log10_of_the_rate_per_s": {"ωB97M-V": -5.4, "PBE0-D3(BJ)": -4.0, "r²SCAN-D4": -3.1, "ωB97M(2)": -6.2, "CCSD(T)": -7.3}, "spread_across_methods_in_powers_of_ten": 4.2, "in_ωB97M-V": {"set_by": "the products' parting", "ΔH_kJ_per_mol": 260, "log10_of_the_prefactor_of_exp(−ΔH/RT)_per_s": 18.3}}, "400 °C": {"log10_of_the_rate_per_s": {"ωB97M-V": -1.9, "PBE0-D3(BJ)": -0.7, "r²SCAN-D4": 0.0, "ωB97M(2)": -2.6, "CCSD(T)": -3.6}, "spread_across_methods_in_powers_of_ten": 3.6, "in_ωB97M-V": {"set_by": "the products' parting", "ΔH_kJ_per_mol": 259, "log10_of_the_prefactor_of_exp(−ΔH/RT)_per_s": 18.2}}}, "species": [{"species": "ZnH(iPr)", "name": "hydrido(isopropyl)zinc", "formula": "C3H8Zn", "spin": "singlet", "starts_relaxed": {"by the learned potential": 24, "by DFT, until clearly higher": 1}, "in_PBE0-D3(BJ)": {"bonds_to_the_centre": [{"ligand": "H", "count": 1, "distances_Å": {"Zn–H": 1.531}, "bond_order": 0.53, "relaxed_force_constant_N_per_m": 214, "ligand's_intrinsic_charge_e": -0.52}, {"ligand": "iPr", "count": 1, "distances_Å": {"Zn–C": 1.952}, "bond_order": 0.49, "relaxed_force_constant_N_per_m": 210, "ligand's_intrinsic_charge_e": -0.55}], "angles_degrees": {"C–Zn–H": [180]}, "centre's_charge_e": {"intrinsic": 1.07, "Bader": 0.76}, "dipole_moment_D": 0.57, "highest_filled_level_eV": -6.77, "orbital_gap_eV": 6.29, "zero_point_energy_kJ_per_mol": 259.5, "entropy_at_298_K_J_per_mol_K": 327, "strongest_harmonic_infrared_bands_[cm⁻¹,km/mol]": [[489, 67], [1916, 292], [3006, 128], [3070, 65], [3100, 66]], "atoms_Å": "Zn 0.000 0.000 0.000; H -0.087 0.522 -1.436; C 0.557 0.422 2.811; C 0.117 -0.664 1.832; C 1.017 -1.891 1.944; H 0.581 0.039 3.838; H -0.109 1.289 2.804; H 1.565 0.785 2.587; H -0.902 -0.968 2.103; H 0.688 -2.714 1.305; H 2.051 -1.661 1.671; H 1.041 -2.269 2.974"}}, {"species": "ZnH", "name": "zinc monohydride", "formula": "HZn", "spin": "doublet", "⟨S²⟩_in_ωB97M-V": 0.756, "starts_relaxed": {"by the learned potential": 8, "by DFT, until clearly higher": 1}, "in_PBE0-D3(BJ)": {"bonds_to_the_centre": [{"ligand": "H", "count": 1, "distances_Å": {"Zn–H": 1.599}, "bond_order": 0.59, "relaxed_force_constant_N_per_m": 145, "ligand's_intrinsic_charge_e": -0.54}], "centre's_charge_e": {"intrinsic": 0.54, "Bader": 0.32}, "centre's_intrinsic_spin_population": 0.54, "dipole_moment_D": 0.49, "highest_filled_level_eV": -5.47, "orbital_gap_eV": 3.16, "zero_point_energy_kJ_per_mol": 9.4, "entropy_at_298_K_J_per_mol_K": 204, "strongest_harmonic_infrared_bands_[cm⁻¹,km/mol]": [[1575, 178]], "atoms_Å": "Zn 0.000 0.000 0.000; H -1.233 0.413 0.929"}}, {"species": "iPr", "name": "isopropyl radical", "formula": "C3H7", "smiles": "C[CH]C", "spin": "doublet", "⟨S²⟩_in_ωB97M-V": 0.754}], "run_times": ["search over shapes, conformers and spins, with the learned potential OrbMol-v2, 3 runs (2 to 12 atoms): 12 to 35 s each on 4 vCPUs (AMD EPYC, Intel Xeon).", "PBE0-D3(BJ) relaxations and vibrations, in the DFT code, 3 runs (2 to 12 atoms): 15 to 44 s each on 4 vCPUs (AMD EPYC).", "single points in four functionals, with PBE0's charges and bond orders, in the DFT code, 3 runs (2 to 12 atoms): 15 to 69 s each on 4 vCPUs (AMD EPYC).", "CCSD(T) in a triple-zeta basis, and MP2 in a quadruple-zeta one, in the DFT code (12 atoms): 49 s on 16 vCPUs (AMD EPYC).", "CCSD(T) in a triple-zeta basis, and MP2 in a quadruple-zeta one, in the DFT code (2 atoms): 11 s on 4 vCPUs (AMD EPYC).", "CCSD(T) in a triple-zeta basis, and MP2 in a quadruple-zeta one, in the DFT code (10 atoms): 24 s on 8 vCPUs (AMD EPYC).", "PBE0-D3(BJ) single points of the two unrelaxed fragments, in the DFT code (2 atoms): 9 s on 4 vCPUs (AMD EPYC)."]}